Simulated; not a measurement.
{"material": "amorphous C₄₂H₂₉Si₂₉ at 2.034 g/cm³", "nominal_atomic_percent": {"C": 42.0, "H": 29.0, "Si": 29.0}, "how_its_cells_were_made": "Learned potentials (NEPs) cooled 6 melts of about 124 atoms (starting temperature 3400 to 3900 K) at 7.4 to 8.4 K/ps, at the stated density. Of several coolings of each, the amorphous one of lowest energy was annealed by the learned potential PET-MAD. The amorphous ones were 6 from the NEP fitted to PBEsol. VASP, in r²SCAN+rVV10 without spin, then relaxed each glass's atoms at 0 K. Springs hindered gas molecules from forming while it was hot. The density is an input. So fast a quench leaves far more dangling bonds than a real film has, and the composition may really crystallise or unmix.", "cell": "Number 1 of 6. One cell's values scatter about the glass's.", "atoms_in_the_cell": {"C": 52, "H": 36, "Si": 36}, "structure": {"method": "A learned potential's quench, last relaxed in r²SCAN+rVV10 by our DFT code.", "cubic_cell_side_angstrom": 11.093, "positions_angstrom": {"C": [[7.31, 6.4, 6.45], [5.38, 0.54, 9.38], [10.01, 2.6, 0.47], [7.01, 1.88, 0.73], [6.14, 9.17, 8.09], [7.91, 3.87, 9.31], [8.54, 7.28, 9.07], [2.77, 6.39, 8.62], [4.41, 4.36, 6.83], [1.1, 0.83, 5.68], [6.67, 0.28, 6.52], [5.84, 4.19, 3.63], [5.7, 6.2, 8.87], [9.26, 0.51, 2.48], [7.37, 4.36, 3.86], [0.25, 6.94, 8.46], [6.45, 9.18, 4.79], [8.42, 1.11, 8.91], [2.96, 7.05, 9.99], [2.44, 4.87, 8.95], [9.41, 10.93, 4.95], [1.19, 0.99, 2.08], [1.62, 7.15, 10.72], [4.36, 1.55, 1.48], [1.24, 3.72, 6.39], [8.4, 3.28, 3.3], [0.52, 7.71, 9.83], [3.95, 6.75, 2.21], [6.74, 3.2, 6.63], [10.72, 4.66, 9.7], [3.13, 1.95, 7.86], [4.88, 3.49, 10.28], [2.54, 4.07, 1.17], [5.97, 9.92, 0.77], [6.63, 0.99, 3.83], [4.29, 1.94, 4.99], [10.4, 10.76, 10.8], [2.93, 4.62, 4.09], [0.55, 8.96, 4.98], [9.69, 3.05, 6.51], [1.64, 7.21, 7.86], [10.76, 5.48, 8.41], [0.04, 3.16, 3.68], [5.27, 4.14, 2.4], [2.0, 2.29, 10.51], [10.04, 5.53, 1.94], [9.92, 0.48, 3.84], [5.55, 3.53, 7.56], [2.52, 10.33, 9.31], [10.71, 9.83, 7.86], [3.88, 10.39, 6.7], [0.25, 1.61, 8.61]], "H": [[5.81, 9.22, 3.9], [4.49, 7.05, 3.11], [3.64, 6.45, 10.61], [3.05, 7.37, 2.14], [1.56, 8.68, 5.3], [10.1, 6.0, 2.92], [1.7, 7.07, 6.78], [10.72, 7.9, 10.43], [3.42, 8.04, 9.9], [5.07, 9.3, 0.67], [6.86, 8.18, 4.88], [7.83, 6.98, 5.69], [9.44, 7.82, 6.52], [8.39, 7.83, 10.01], [1.73, 7.8, 0.5], [9.13, 5.88, 1.43], [11.02, 8.07, 5.0], [1.39, 4.83, 9.2], [0.16, 10.08, 10.85], [4.13, 10.75, 3.46], [6.74, 9.48, 0.12], [0.62, 9.29, 3.94], [4.58, 6.96, 1.34], [4.44, 7.22, 6.53], [1.33, 6.16, 11.08], [3.15, 9.57, 6.57], [1.5, 4.4, 1.16], [1.61, 11.07, 1.99], [6.3, 9.85, 1.8], [8.81, 10.62, 2.28], [10.48, 5.65, 5.65], [5.34, 6.69, 9.78], [10.88, 5.86, 1.33], [9.53, 10.13, 11.05], [2.54, 10.16, 10.4], [7.6, 5.31, 3.36]], "Si": [[5.63, 9.82, 6.37], [4.76, 2.21, 8.76], [10.53, 0.92, 1.12], [7.22, 4.79, 5.76], [5.48, 3.01, 0.91], [0.31, 2.15, 6.84], [4.34, 6.15, 7.58], [3.05, 3.89, 10.44], [4.35, 3.9, 4.98], [6.93, 7.33, 8.08], [6.12, 1.74, 5.55], [3.12, 0.99, 6.21], [7.73, 1.68, 2.51], [9.89, 8.04, 7.91], [1.45, 3.94, 4.6], [9.59, 2.91, 4.67], [4.32, 10.25, 8.58], [10.77, 4.69, 6.77], [9.96, 3.68, 2.13], [8.32, 2.38, 10.52], [10.97, 10.38, 6.02], [9.11, 5.36, 9.33], [2.51, 2.11, 1.19], [1.25, 9.03, 8.65], [8.25, 2.73, 7.75], [2.73, 3.75, 7.48], [6.91, 11.09, 8.35], [7.5, 10.75, 4.92], [0.56, 1.29, 3.85], [10.15, 0.24, 8.98], [4.76, 1.01, 3.34], [2.0, 1.14, 9.09], [5.63, 0.59, 0.24], [3.54, 4.93, 2.43], [0.16, 2.99, 10.12], [6.09, 4.41, 9.14]]}}, "density": {"method": "It's an input.", "g_per_cm3": 2.03}, "pressure": {"method": "The static pressure at that density, in r²SCAN+rVV10 by our DFT code.", "known_error": "It was within 1.5 GPa of VASP's in 19 films. It depends on the quench, and isn't a prediction of a deposited film's stress.", "gpa": -4.8}, "thermal_conductivity": {"method": "Calculated by the harmonic theory of Allen and Feldman, in r²SCAN+rVV10 without spin, by our plane-wave PAW DFT code. That relaxed the cell's atoms again at its volume, to 0.003 eV/Å, and found its force constants by perturbation theory, at 500 eV and the k-point (¼, ¼, ¼). They were interpolated to 4×4×4 wavevectors, with the long-ranged forces of the Born charges. A mode's diffusivity sums its couplings to the others by the heat flux, and we gave that sum's delta function a Gaussian's standard deviation of 1.8 meV, which is four spacings of the lower half of the modes. The modes have Bose–Einstein statistics, and the structure is frozen at every temperature. Anharmonicity, the long free paths of sound waves, any electrons' heat and a film's interfaces are left out.", "known_error": "It failed its check, and can read far too low. For 17 films of silicon nitride, silicon and carbon at room temperature, it gave a median 0.7 of the measured value, and 0.4 to 1.0 for eight in ten. It told them apart no better than one constant does. Hydrogenated silicon came out at a third of the measured value, and a bulk diamond-like carbon at under a tenth. Three carbon films read 0.8 to 1.5 at room temperature, and 0.4 to 0.9 at 100 K.", "cautions": ["Some of these results are doubtful; see the notes after them."], "at_300_k_w_per_m_k": 0.8, "along_x_y_and_z_at_300_k_w_per_m_k": [0.948, 0.559, 0.894], "by_temperature_w_per_m_k": {"100 K": 0.35, "150 K": 0.523, "200 K": 0.647, "250 K": 0.736, "300 K": 0.8, "400 K": 0.883, "500 K": 0.93, "600 K": 0.959}, "notes_on_the_results": {"cautions": ["In this cell, halving or doubling the Gaussian changes the value at 100 K by 19%."]}}, "dielectric_response": {"method": "Perturbation theory in r²SCAN+rVV10 by our DFT code, on a shifted 2×2×2 mesh, with the ions' part from the harmonic modes at Γ. One soft mode can dominate that part in a cell.", "known_error": "These weren't checked against measurements, and defect levels in a quenched cell's gap can inflate them. In 16 cells the electronic constant was a median 7% above that of a method in VASP, and the static one 11%.", "electronic_dielectric_constant": 5.23, "static_dielectric_constant": 7.26, "mean_born_charges_e": {"C": -1.58, "H": -0.04, "Si": 2.32}}, "run_times": ["r²SCAN+rVV10 relaxation, perturbation theory with a field and Allen–Feldman sums in our DFT code (124 atoms): 764 s on 16 vCPUs (AMD EPYC)."]}